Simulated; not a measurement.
{"formula": "Ca2CoWO6", "space_group": "R3", "property": "electronic permittivity and Born charges", "method": {"name": "HSE06 perturbation theory, with the ions held, on the structure from r²SCAN+U (U = 2.3 eV on Co and 3 eV on W), in its magnetic order", "program": "dft", "known_error": "In our tests of HSE06 on 15 magnetic insulators, beside four in which it gave no value or didn't finish, the electronic permittivity was typically 6% from the measured one, and no crystal's mean error was much over 10%, except in two compounds of Eu, whose values were 20 and 51% too high."}, "notes": ["The indices and the reflectance, at normal incidence, hold well below the gap and above the vibrations, and the polarisability is by Clausius and Mossotti's relation. A single permittivity is a mean over directions, and the single index and the reflectance follow from the mean electronic permittivity. The principal indices are listed lowest first, and the birefringence is their spread.", "Tensors have x along a and y in the plane of a and b, and a Born tensor is that of the atom at its site's listed position, with a row for each direction of the field. An element's sites are numbered in the structure's order.", "The structure's stability wasn't tested in HSE06.", "The values leave out spin–orbit coupling.", "The remaining notes are on the crystal's structure and ground state.", "In our tests on oxides, the gap in r²SCAN with a U missed measured ones by 0.5 eV on average, and was about as often too wide as too narrow.", "r²SCAN+U can choose the wrong magnetic order, or give one to a crystal that really has none."], "values": {"electronic_permittivity": 4.38, "refractive_index": 2.09, "principal_refractive_indices": [2.074, 2.102, 2.102], "birefringence": 0.028, "reflectance_below_the_gap": 0.125, "electronic_polarisability_Å3_per_formula_unit": 15.0, "electronic_permittivity_tensor": [[4.42, 0, 0], [0, 4.42, 0], [0, 0, 4.3]], "born_charges_e": [{"site": "Ca1", "mean": 2.46, "tensor": [[2.63, 0.09, 0], [-0.09, 2.63, 0], [0, 0, 2.14]]}, {"site": "Ca2", "mean": 2.5, "tensor": [[2.46, 0.19, 0], [-0.19, 2.46, 0], [0, 0, 2.6]]}, {"site": "Co", "mean": 2.66, "tensor": [[2.67, -0.29, 0], [0.29, 2.67, 0], [0, 0, 2.64]]}, {"site": "W", "mean": 7.51, "tensor": [[7.58, 0.29, 0], [-0.29, 7.58, 0], [0, 0, 7.36]]}, {"site": "O1", "mean": -2.5, "tensor": [[-2.57, -0.93, 0.76], [-0.83, -2.56, 0.79], [0.9, 1.06, -2.39]]}, {"site": "O2", "mean": -2.54, "tensor": [[-3.27, 0.27, -1.11], [0.36, -1.83, 0.37], [-1.1, 0.3, -2.52]]}]}, "structure": {"cell": {"a": 5.512, "c": 13.493}, "sites": [["Ca", "3a", 0, 0, 0], ["Ca", "3a", 0, 0, 0.5027], ["Co", "3a", 0, 0, 0.2388], ["W", "3a", 0, 0, 0.7358], ["O", "9b", 0.0114, 0.4241, 0.4776], ["O", "9b", 0.0937, 0.7354, 0.3152]], "relaxed_in": "r²SCAN+U (U = 2.3 eV on Co and 3 eV on W)", "starting_structure": "a calculated one from the Materials Project"}, "ground_state": {"method": "r²SCAN+U", "program": "dft", "energy_above_hull_meV_per_atom": 27, "magnetic_order": "antiferromagnetic"}, "notes_on_the_results": {"notes": ["The remaining notes are on the crystal's structure and ground state.", "The crystal lies 27 meV per atom above another structure of this formula, a measured one (COD 7222332) in space group P2_1/c."]}, "run_times": {"this_property": ["HSE06 single point (20 atoms, 25 k-points, spin-polarised): 2.7 min on 16 vCPUs (Intel Xeon).", "HSE06 DFPT permittivity and Born charges with their ground state (20 atoms, 25 k-points, further k-points of its own for the field's response, spin-polarised): 6.0 min on 32 vCPUs (Intel Xeon).", "Together these used 3.9 vCPU-hours."]}}